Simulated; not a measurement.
{"material": "amorphous Sn₇₉Si₁₄Ga₇ oxide", "family": "amorphous oxide semiconductors", "design": {"base": "Sn", "second": "Si", "second_percent": 14, "third": "Ga", "third_percent": 7, "fourth": null, "fourth_percent": 0}, "nominal_atomic_percent": {"Ga": 2.36, "O": 66.27, "Si": 4.72, "Sn": 26.64}, "method": "One cell of this glass, which learned potentials quenched from the melt and DFT then relaxed. One cell's values scatter about the glass's. Springs kept the hot anions from pairing. So fast a quench leaves more disorder than a real glass has, and the composition may really crystallise or unmix. VASP then calculated the cells in r²SCAN+rVV10 at one k-point, without spin. A cell counts as relaxed if no force is over 0.15 eV/Å. A learned potential proposes how the ions follow a strain or a field, and directions in which it slides are pinned. That can leave one cell's modulus a fifth too high. The moduli are Voigt's averages, an upper bound. Neighbours are counted within 1.32 times the cation's usual distance to its three nearest anions, and their means are over the cations. The mean bond length averages each kind of bond's median. The formation energy is from the elements' crystals and molecules, whose runs had their own cutoff and k-meshes, with no correction. The electrons' responses are plain r²SCAN's. ε∞ is from our DFT code, by perturbation theory on a 3×3×3 mesh, with the cells as VASP had relaxed them. The ions' part of κ is VASP's, with Born charges from a finite field at one k-point. The spectrum is VASP's, of independent electrons on a 3×3×3 mesh, with the empty bands raised by HSE06's shift. Tauc's line is fitted where α is 30,000 to 200,000 per cm, and no gap is given where it ends well below the cells' lowest transitions. The index is at 633 nm, from our DFT code's ε∞, with that spectrum's dispersion.", "check_against_measurements": {"summary": "Against measurements on dense films and bulk glasses of oxides and oxynitrides, this method's mean error, and its root-mean-square error in a change, were: density 1% low and 5% (45 cases); Young's modulus 18% low and 21% (29 cases); index 1% high and 3% (34 cases); dielectric constant κ 3% low and 37% (76 cases); Tauc gap 13% low and 23% (31 cases, and 1 with no value). Over amorphous materials of all sorts, they were 1% high and 2% for 50 bond lengths, and 1% high and 13% for 53 coordination numbers. No formation energy or thermal conductivity was compared. Those cases had ε∞ from VASP's finite field at one k-point, so the index and κ with our DFT code's ε∞ haven't been compared with measurements.", "properties": {"density": {"bar": "met", "least_change_taken_as_resolved": "12%"}, "Young's modulus": {"bar": "missed, with an error in a change of 21% (23% among films), against a bar of 11% and 64% for predicting no change", "least_change_taken_as_resolved": "26%"}, "refractive index": {"bar": "missed, with an error in a change of 4.1% among films, against a bar of 3.5% and 19% for predicting no change", "least_change_taken_as_resolved": "7%"}, "dielectric constant κ": {"bar": "missed, with an error in a change of 37% (45% among films), against a bar of 15% and 90% for predicting no change", "least_change_taken_as_resolved": "57%"}, "mean bond length": {"bar": "missed, with an error in a change of 2.7% among films, against a bar of 2% and 22% for predicting no change", "least_change_taken_as_resolved": "4%"}, "mean coordination number": {"bar": "missed, with an error in a change of 13% (15% among films), against a bar of 10% and 69% for predicting no change", "least_change_taken_as_resolved": "17%"}}}, "atoms_in_the_cell": {"Ga": 2, "O": 67, "Si": 5, "Sn": 27}, "density_g_per_cm3": 5.571, "youngs_modulus_gpa": 98.911, "mean_coordination": 5.441, "mean_bond_length_angstrom": 1.996, "formation_energy_ev_per_atom": -1.879, "static_dielectric_constant": 11.564, "refractive_index": 1.977, "tauc_gap_ev": 2.643, "bulk_modulus_gpa": 97.8, "shear_modulus_gpa": 37.144, "electronic_dielectric_constant": 3.748, "hse06_gap_between_levels_at_gamma_ev": 2.318, "failures": [], "structure_from_the_learned_potential": {"cubic_cell_side_angstrom": 11.081, "positions_angstrom": {"Ga": [[10.787, 10.483, 0.192], [9.518, 7.165, 6.661]], "O": [[8.85, 3.61, 0.581], [5.898, 3.31, 10.629], [2.925, 3.853, 6.365], [4.693, 0.533, 10.153], [3.334, 8.794, 5.95], [8.88, 5.777, 3.217], [0.034, 1.916, 8.413], [7.977, 1.391, 9.506], [8.087, 8.676, 0.324], [2.162, 7.227, 10.714], [7.89, 4.545, 9.396], [7.413, 1.249, 1.837], [10.597, 7.933, 7.969], [1.175, 1.59, 5.7], [6.548, 5.772, 4.431], [10.212, 3.019, 2.757], [7.483, 1.084, 4.796], [8.89, 6.234, 0.455], [9.751, 2.251, 5.613], [10.898, 8.581, 11.068], [0.702, 10.278, 7.256], [10.448, 8.017, 2.679], [8.776, 0.012, 7.345], [10.741, 6.187, 9.785], [6.776, 4.031, 2.324], [4.199, 5.348, 0.831], [2.784, 7.683, 2.494], [0.745, 0.854, 3.146], [4.917, 8.088, 0.601], [2.133, 8.748, 8.471], [6.127, 9.577, 5.518], [6.713, 6.41, 1.785], [10.754, 7.358, 5.29], [7.82, 8.643, 3.54], [4.782, 8.263, 9.075], [2.855, 0.324, 8.222], [2.392, 1.599, 0.61], [4.978, 2.13, 8.14], [4.553, 1.972, 1.958], [3.813, 10.844, 3.343], [1.36, 9.25, 4.454], [8.477, 5.719, 6.778], [6.974, 10.078, 9.206], [1.142, 10.868, 9.979], [7.846, 7.647, 8.889], [7.555, 2.715, 6.961], [2.966, 2.854, 9.577], [1.64, 6.599, 6.937], [7.915, 3.55, 4.412], [3.153, 5.63, 8.956], [5.844, 7.148, 6.765], [1.188, 9.846, 1.675], [9.53, 10.189, 9.704], [10.605, 1.292, 0.142], [8.265, 8.391, 6.117], [5.687, 4.487, 7.924], [9.972, 10.585, 4.996], [0.452, 5.91, 1.759], [6.119, 6.268, 10.093], [3.816, 5.587, 3.796], [0.538, 4.628, 4.656], [0.811, 3.862, 10.72], [9.678, 10.745, 1.826], [5.196, 2.667, 4.624], [2.334, 2.86, 3.451], [5.203, 10.788, 7.536], [5.066, 8.024, 3.675]], "Si": [[4.424, 0.633, 8.557], [8.14, 2.43, 5.55], [8.286, 10.979, 8.979], [1.719, 10.311, 8.587], [7.528, 4.87, 3.556]], "Sn": [[3.792, 3.906, 8.065], [8.421, 7.605, 1.982], [4.669, 6.595, 2.305], [4.249, 2.237, 0.003], [6.412, 8.524, 10.309], [9.545, 7.993, 9.793], [4.951, 8.912, 7.163], [6.879, 2.879, 8.775], [2.635, 1.085, 2.521], [7.024, 5.962, 8.101], [3.639, 3.86, 4.564], [0.385, 2.666, 4.255], [4.104, 6.668, 10.404], [10.763, 0.905, 6.77], [1.174, 7.841, 1.286], [6.69, 7.674, 4.929], [1.232, 8.434, 6.331], [10.841, 6.109, 3.71], [1.361, 6.756, 8.866], [10.419, 4.887, 0.291], [7.14, 4.87, 0.302], [6.246, 2.115, 3.093], [8.042, 10.311, 5.528], [10.945, 10.101, 3.278], [1.042, 2.014, 10.091], [9.292, 1.771, 1.546], [3.345, 9.05, 3.912]]}}, "structure_relaxed_by_dft": {"cubic_cell_side_angstrom": 11.075, "positions_angstrom": {"Ga": [[10.789, 10.475, 0.195], [9.518, 7.145, 6.661]], "O": [[8.842, 3.62, 0.586], [5.894, 3.304, 10.62], [2.92, 3.871, 6.359], [4.692, 0.535, 10.154], [3.323, 8.783, 5.951], [8.876, 5.772, 3.208], [0.032, 1.904, 8.408], [7.987, 1.399, 9.512], [8.074, 8.686, 0.328], [2.17, 7.226, 10.716], [7.895, 4.539, 9.387], [7.41, 1.244, 1.832], [10.591, 7.943, 7.967], [1.184, 1.589, 5.704], [6.538, 5.774, 4.426], [10.202, 3.015, 2.759], [7.483, 1.082, 4.791], [8.889, 6.254, 0.431], [9.75, 2.253, 5.61], [10.894, 8.566, 11.065], [0.712, 10.269, 7.248], [10.439, 8.018, 2.675], [8.766, 0.012, 7.342], [10.74, 6.182, 9.762], [6.759, 4.022, 2.323], [4.213, 5.337, 0.83], [2.781, 7.683, 2.494], [0.745, 0.849, 3.153], [4.916, 8.09, 0.611], [2.144, 8.742, 8.482], [6.121, 9.578, 5.524], [6.718, 6.398, 1.792], [10.752, 7.341, 5.281], [7.818, 8.64, 3.542], [4.778, 8.254, 9.075], [2.852, 0.334, 8.218], [2.387, 1.593, 0.607], [4.977, 2.13, 8.135], [4.556, 1.948, 1.956], [3.796, 10.831, 3.338], [1.354, 9.233, 4.445], [8.464, 5.699, 6.766], [6.966, 10.085, 9.207], [1.146, 10.862, 9.978], [7.835, 7.644, 8.888], [7.548, 2.708, 6.96], [2.965, 2.862, 9.573], [1.648, 6.601, 6.934], [7.903, 3.552, 4.412], [3.159, 5.629, 8.943], [5.838, 7.14, 6.767], [1.188, 9.853, 1.665], [9.531, 10.179, 9.696], [10.597, 1.3, 0.137], [8.269, 8.386, 6.117], [5.68, 4.487, 7.92], [9.968, 10.573, 5.003], [0.445, 5.907, 1.746], [6.118, 6.261, 10.093], [3.801, 5.584, 3.78], [0.536, 4.622, 4.646], [0.811, 3.865, 10.7], [9.667, 10.737, 1.828], [5.193, 2.669, 4.624], [2.336, 2.855, 3.445], [5.197, 10.772, 7.536], [5.064, 8.026, 3.68]], "Si": [[4.422, 0.633, 8.554], [8.138, 2.432, 5.546], [8.288, 10.977, 8.977], [1.725, 10.305, 8.585], [7.518, 4.87, 3.549]], "Sn": [[3.791, 3.903, 8.058], [8.415, 7.607, 1.977], [4.675, 6.596, 2.305], [4.243, 2.238, 0.007], [6.401, 8.536, 10.309], [9.535, 7.988, 9.793], [4.933, 8.898, 7.162], [6.878, 2.874, 8.777], [2.627, 1.081, 2.513], [7.019, 5.957, 8.098], [3.637, 3.863, 4.56], [0.384, 2.658, 4.255], [4.107, 6.663, 10.403], [10.758, 0.898, 6.763], [1.177, 7.841, 1.288], [6.687, 7.674, 4.933], [1.216, 8.43, 6.326], [10.833, 6.1, 3.695], [1.372, 6.763, 8.865], [10.412, 4.891, 0.277], [7.131, 4.869, 0.298], [6.243, 2.11, 3.091], [8.038, 10.302, 5.529], [10.933, 10.093, 3.278], [1.044, 2.012, 10.086], [9.284, 1.773, 1.537], [3.342, 9.042, 3.918]]}}, "run_times": ["r²SCAN response to a field in our DFT code, 4 runs (100 to 101 atoms): 29 to 36 s each on one H100."]}